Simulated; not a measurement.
{"subject": "A step of wet etching: the Al–N bond of Al(OH)₂(H₂O)–NH₂, attacked in water by HF, with 3 further water molecules", "context": "The cluster is a free molecule that stands for one site of AlN, with no lattice to hold it. A metal starts with at most four neighbours here, fewer than it has in many solids, and so may react far more easily than its film. Its levels include its uptake of water, which is taken to be fast, so they aren't like for like with a nonmetal's. It can take up only the case's own few waters, which it shares with any second metal, so it may still have too few. The etchant is met in dilute HF. Clusters and etchants are crossed systematically, so this needn't be a workable etch, and one step's rate isn't a film's etch rate.", "cluster_smiles": "[OH][Al:1]([OH])(<-[OH2])[NH2:2]", "etchant_smiles": "[FH:3]", "numbered_atoms": "1 is the centre, 2 leaves it, and 3 or an atom like it attacks. Protons on N, O, S and halogens are free to move, so the names are of the starting forms.", "total_charge": 0, "method": {"search": "A learned potential (OrbMol-v2), with a correction for the solvent that we fitted to DFT, searched at random for the complexes, intermediates and saddles, with protons passing directly or by way of the other molecules. It kept only paths on which the named etchant breaks the named bond, though a water may bind the centre too, and which leave the cluster's other bonds whole. So an attack by another of the molecules, on another bond or on a capping group may be faster. Most of that search ran on a quicker network that we taught to copy the potential, which then refined the lowest. A second search tried more of the waters on each metal, and other ways of sharing them and their protons, at the minima and saddles of the likelier paths, and a third did so again at those that then seemed to decide the barrier. DFT converged those that seemed clearly lower, and ωB97M-V chose among them. B3LYP-D4 binds each of a metal's ligands about 10 kJ/mol more weakly than ωB97M-V. That, and its liking for H₃O⁺, were then allowed for in choosing those forms, the paths and the side wells. All structures are closed shells, so no path by way of radicals, or of the solid's own electrons and holes, was searched.", "structures_and_vibrations": "B3LYP-D4 in PySCF, in a C-PCM continuum of water with SMD's radii (but at least 2 Å for metals), then converged the lowest candidates, followed each saddle downhill to both its ends by relaxations in short steps, and gave the vibrations, by differences of its forces. Its basis is def2-SVP on H to F, and def2-TZVP on heavier atoms without the main groups' f functions, with diffuse functions on N, chalcogens and halogens. Every structure, vibration and energy here is from DFT or beyond. ", "energies": "Final energies are single points by PySCF, in the def2-TZVPD basis with density fitting, in SMD's continuum of water at 25 °C, with SMD18's radii for Br and I and at least 2 Å for each metal. Elements past Kr have def2's scalar-relativistic core potentials, and there is no other relativity, no spin–orbit coupling and no counterpoise correction. The second continuum is C-PCM, with 1.2 times the van der Waals radii (1.32 Å for H, and at least 2.4 Å for metals) and no surface tensions. The values in a vacuum are on the same structures. There most ions with two or more negative charges don't bind their last electrons, which only the basis holds in. CCSD(T) is a composite estimate of its basis limit in a vacuum, with ωB97M-V's solvation energy added: Hartree–Fock in quadruple zeta, MP2's correlation extrapolated from triple and quadruple zeta (both by PySCF), and Psi4's DLPNO-CCSD(T) less its local MP2 in triple zeta, with its normal cut-offs, but for a tight one on pairs and looser ones on triples. The bases are jun-cc-pV(n+d)Z for H, B to F and Al to Cl, cc-pwCVnZ for the d block, and aug-cc-pwCVnZ less its highest diffuse shell for the heavier p block, with core potentials from Cu on. The d block's outer cores and the heavier p block's d shells are correlated, and other cores are frozen. On 14 small reactions of ours, the local approximation was 0.014 eV (0.6% of their mean size) from canonical CCSD(T) on average, and at most 0.04 eV (3%), and bound every complex a little too weakly.", "charges_and_bond_orders": "Charges, Wiberg's bond orders (both in intrinsic atomic orbitals) and frontier levels are ωB97M-V's in SMD. Atoms are numbered by their lines in that point's own structure, and angles are in degrees.", "free_energies": "A free energy adds to each method's energy the zero-point and thermal terms of a rigid rotor and harmonic oscillator, with Grimme's free-rotor entropy for soft modes, at 1 mol/L. Each state is the lowest arrangement that was found for it, with no symmetry number or entropy of conformers, so values are for one bond. Changes of conformer and of hydrogen bonds, the moves of protons away from an intermediate's centre or within the reactants' and products' complexes, and a metal's uptake of water are all taken to be fast.", "barriers_and_rates": "The barrier is the largest rise in free energy along the path, from the separate reactants, their complex, or any intermediate that is reached before that rise's top. B3LYP-D4, with estimated thermal terms, judges which minima off the path are so reached. But where such a minimum seemed deep enough to raise the barrier, and its way in lay within about 30 kJ/mol of that top, ωB97M-V at 25 °C settles it for all methods. Every method's barrier is along the path that is lowest by ωB97M-V, which needn't be its own lowest. Rates are Eyring's, with no tunnelling or recrossing. The continuum is that of pure water at 25 °C at every temperature, which is a rough stand-in for a hot or concentrated bath, and its own entropy is counted in the energy. Bringing molecules together costs a gas's entropy here, so a barrier from the separate reactants probably grows too fast with temperature, by roughly 15 kJ/mol in 100 K, and these rates give no reliable activation energy."}, "known_errors": "These calculations missed their check against measurements, in every method. On 31 measured rates of molecules in water, ωB97M-V's barriers are 13 kJ/mol (17%) off on average, which is over a hundredfold in rate. It orders 49 of 53 clearly different pairs of molecules' rates rightly, but its differences are about as far off as the measured ones are large. Against 19 etch rates of Si, Ge and their compounds, each taken as one site's barrier, it's 27 kJ/mol (30%) off, and orders only 16 of 21 clear pairs rightly, so it doesn't predict selectivities. Its 22 activation energies are 30 kJ/mol (51%) too low on average. No molecule tested an oxidation, fluoride's attack on Si, or any bond of Si or Ge but Si–O, and nothing tested HfO₂, ZrO₂, a low-k film or any III–V compound but AlN. For metals, ωB97M-V's barriers are 15 kJ/mol (29%) too low on average for eight exchanges on dissolved Al and Ga. Against nine etch rates of metals' oxides they are 44 (54%) too low, and order only 8 of 14 clear pairs rightly. In our own tests, three new searches in place of the one, with an earlier and less thorough way of following them up, moved 102 barriers by 4 kJ/mol (6%) on average, 13 of them by over 10, and by at most 26. Converging and vibrating the structures again in a triple-zeta basis on every atom moved 21 smaller cases' barriers by 1.2 kJ/mol (1.4%) on average, and by at most 4. The forces leave out the grid's response. Adding it, on a finer grid, moved 34 structures' free energies by 0.3 kJ/mol on average (0.4% of a typical barrier), and by at most 3.", "separate_reactants": {"about": "The zero of every level is the cluster alone at 1 mol/L, and the etchant together with its waters at 1 mol/L, each in the continuum. The cluster's form has NH₃(Al) and OH(Al) in place of the named form's NH₂(Al) and OH₂(Al), since none was found that is clearly lower by ωB97M-V. Its metal has taken up no more water there, so the other levels include any that it then binds.", "cluster": {"centre": "Al2", "centre's_charge": 1.56, "centre's_neighbours": [{"atoms": "Al2–N1", "group": "NH₃, which leaves", "length_ang": 1.962, "bond_order": 0.38, "charge": -0.83, "hydrogen_bonds_accepted": 0}, {"atoms": "Al2–O3", "group": "OH", "length_ang": 1.749, "bond_order": 0.64, "charge": -1.0, "hydrogen_bonds_accepted": 0, "angle_from_the_leaving_atom": 107}, {"atoms": "Al2–O4", "group": "OH", "length_ang": 1.744, "bond_order": 0.64, "charge": -1.0, "hydrogen_bonds_accepted": 0, "angle_from_the_leaving_atom": 100}, {"atoms": "Al2–O5", "group": "OH", "length_ang": 1.749, "bond_order": 0.64, "charge": -1.0, "hydrogen_bonds_accepted": 0, "angle_from_the_leaving_atom": 106}], "highest_filled_eV": -10.86, "lowest_empty_eV": 0.547}, "etchant_with_its_waters": {"molecules": "HF + 3 H₂O", "highest_filled_eV": -11.694}}, "mechanism": "binding first: the metal takes a new group, beside its waters or in place of one, and the bond breaks afterwards", "lowest_path_found": [{"point": "the reactants' complex", "molecules": "AlH₈NO₄ + HF + 2 H₂O", "free_energy_at_25_C_kJ_per_mol": {"ωB97M-V": -0.5, "PBE0-D3(BJ)": -0.7, "r²SCAN-D4": -9.9, "LC-ωPBE-D3(BJ)": 0.2, "CCSD(T)": 5.3, "ωB97M-V in C-PCM": -3.2}, "energy_without_thermal_terms_by_ωB97M-V_kJ_per_mol": -65.8, "centre": "Al2", "centre's_charge": 1.5, "centre's_neighbours": [{"atoms": "Al2–N5", "group": "NH₃, which leaves", "length_ang": 2.027, "bond_order": 0.35, "charge": -0.8, "hydrogen_bonds_accepted": 0}, {"atoms": "Al2–O1", "group": "OH", "length_ang": 1.787, "bond_order": 0.57, "charge": -0.96, "hydrogen_bonds_accepted": 1, "angle_from_the_leaving_atom": 90}, {"atoms": "Al2–O3", "group": "OH", "length_ang": 1.765, "bond_order": 0.64, "charge": -0.99, "hydrogen_bonds_accepted": 0, "angle_from_the_leaving_atom": 91}, {"atoms": "Al2–O4", "group": "OH", "length_ang": 1.832, "bond_order": 0.47, "charge": -0.84, "hydrogen_bonds_accepted": 1, "angle_from_the_leaving_atom": 88}, {"atoms": "Al2–O9", "group": "OH₂", "length_ang": 2.017, "bond_order": 0.33, "charge": -0.72, "hydrogen_bonds_accepted": 0, "angle_from_the_leaving_atom": 174}]}, {"point": "saddle 1", "what": "Between the two ends of its descents, Al2–F6 forms and H16 moves from F6 to O9.", "unstable_mode_per_cm": "115i", "that_mode_mostly_changes": ["Al2–F6"], "free_energy_at_25_C_kJ_per_mol": {"ωB97M-V": 25.1, "PBE0-D3(BJ)": 22.5, "r²SCAN-D4": 16.1, "LC-ωPBE-D3(BJ)": 27.4, "CCSD(T)": 29.2, "ωB97M-V in C-PCM": 16.9}, "energy_without_thermal_terms_by_ωB97M-V_kJ_per_mol": -32.5, "centre": "Al2", "centre's_charge": 1.52, "centre's_neighbours": [{"atoms": "Al2–N5", "group": "NH₃, which leaves", "length_ang": 1.988, "bond_order": 0.37, "charge": -0.82, "hydrogen_bonds_accepted": 0}, {"atoms": "Al2–O1", "group": "OH", "length_ang": 1.763, "bond_order": 0.58, "charge": -0.94, "hydrogen_bonds_accepted": 1, "angle_from_the_leaving_atom": 101}, {"atoms": "Al2–O3", "group": "OH", "length_ang": 1.75, "bond_order": 0.65, "charge": -0.99, "hydrogen_bonds_accepted": 0, "angle_from_the_leaving_atom": 95}, {"atoms": "Al2–O4", "group": "OH", "length_ang": 1.763, "bond_order": 0.59, "charge": -0.94, "hydrogen_bonds_accepted": 1, "angle_from_the_leaving_atom": 101}, {"atoms": "Al2–F6", "group": "FH", "length_ang": 2.546, "bond_order": 0.14, "charge": -0.55, "hydrogen_bonds_accepted": 0, "angle_from_the_leaving_atom": 173}], "other_changing_bonds": [{"atoms": "F6–H16", "length_ang": 1.056, "bond_order": 0.5}, {"atoms": "O9–H16", "length_ang": 1.328, "bond_order": 0.32}]}, {"point": "intermediate 1", "what": "an intermediate with the bond whole, and a new group other than water on the metal", "molecules": "AlH₇NO₃F + 3 H₂O", "free_energy_at_25_C_kJ_per_mol": {"ωB97M-V": -34.5, "PBE0-D3(BJ)": -32.3, "r²SCAN-D4": -40.1, "LC-ωPBE-D3(BJ)": -30.3, "CCSD(T)": -34.4, "ωB97M-V in C-PCM": -42.9}, "energy_without_thermal_terms_by_ωB97M-V_kJ_per_mol": -106.5, "centre": "Al2", "centre's_charge": 1.52, "centre's_neighbours": [{"atoms": "Al2–N5", "group": "NH₃, which leaves", "length_ang": 2.042, "bond_order": 0.35, "charge": -0.8, "hydrogen_bonds_accepted": 0}, {"atoms": "Al2–O1", "group": "OH", "length_ang": 1.786, "bond_order": 0.56, "charge": -0.95, "hydrogen_bonds_accepted": 1, "angle_from_the_leaving_atom": 94}, {"atoms": "Al2–O3", "group": "OH", "length_ang": 1.785, "bond_order": 0.56, "charge": -0.95, "hydrogen_bonds_accepted": 1, "angle_from_the_leaving_atom": 89}, {"atoms": "Al2–O4", "group": "OH₂", "length_ang": 2.0, "bond_order": 0.33, "charge": -0.72, "hydrogen_bonds_accepted": 0, "angle_from_the_leaving_atom": 176}, {"atoms": "Al2–F6", "group": "F", "length_ang": 1.734, "bond_order": 0.52, "charge": -0.68, "hydrogen_bonds_accepted": 0, "angle_from_the_leaving_atom": 90}]}, {"point": "saddle 2", "what": "Between the two ends of its descents, Al2–N5 breaks.", "unstable_mode_per_cm": "146i", "that_mode_mostly_changes": ["Al2–N5"], "free_energy_at_25_C_kJ_per_mol": {"ωB97M-V": -1.0, "PBE0-D3(BJ)": -1.6, "r²SCAN-D4": -6.8, "LC-ωPBE-D3(BJ)": 5.4, "CCSD(T)": 0.5, "ωB97M-V in C-PCM": -11.1}, "energy_without_thermal_terms_by_ωB97M-V_kJ_per_mol": -57.3, "centre": "Al2", "centre's_charge": 1.57, "centre's_neighbours": [{"atoms": "Al2–N5", "group": "NH₃, which leaves", "length_ang": 3.075, "bond_order": 0.09, "charge": -0.84, "hydrogen_bonds_accepted": 1}, {"atoms": "Al2–O1", "group": "OH", "length_ang": 1.752, "bond_order": 0.59, "charge": -0.96, "hydrogen_bonds_accepted": 1, "angle_from_the_leaving_atom": 70}, {"atoms": "Al2–O3", "group": "OH", "length_ang": 1.749, "bond_order": 0.6, "charge": -0.94, "hydrogen_bonds_accepted": 1, "angle_from_the_leaving_atom": 82}, {"atoms": "Al2–O4", "group": "OH₂", "length_ang": 1.846, "bond_order": 0.42, "charge": -0.75, "hydrogen_bonds_accepted": 0, "angle_from_the_leaving_atom": 173}, {"atoms": "Al2–F6", "group": "F", "length_ang": 1.703, "bond_order": 0.56, "charge": -0.66, "hydrogen_bonds_accepted": 0, "angle_from_the_leaving_atom": 82}]}, {"point": "the products' complex", "molecules": "AlH₃O₃F⁻ + NH₄⁺ + 3 H₂O", "free_energy_at_25_C_kJ_per_mol": {"ωB97M-V": -46.3, "PBE0-D3(BJ)": -50.1, "r²SCAN-D4": -52.2, "LC-ωPBE-D3(BJ)": -42.6, "CCSD(T)": -46.0, "ωB97M-V in C-PCM": -59.4}, "energy_without_thermal_terms_by_ωB97M-V_kJ_per_mol": -112.1, "centre": "Al2", "centre's_charge": 1.57, "centre's_neighbours": [{"atoms": "Al2–N5", "group": "NH₄, which leaves", "length_ang": 3.777, "bond_order": 0, "charge": -0.62, "hydrogen_bonds_accepted": 0}, {"atoms": "Al2–O1", "group": "OH", "length_ang": 1.761, "bond_order": 0.58, "charge": -0.95, "hydrogen_bonds_accepted": 1}, {"atoms": "Al2–O3", "group": "OH", "length_ang": 1.766, "bond_order": 0.57, "charge": -0.95, "hydrogen_bonds_accepted": 1}, {"atoms": "Al2–O4", "group": "OH", "length_ang": 1.765, "bond_order": 0.58, "charge": -0.96, "hydrogen_bonds_accepted": 1}, {"atoms": "Al2–F6", "group": "F", "length_ang": 1.718, "bond_order": 0.54, "charge": -0.67, "hydrogen_bonds_accepted": 0}]}], "barrier": {"at_25_C_kJ_per_mol": {"ωB97M-V": 33.5, "PBE0-D3(BJ)": 30.7, "r²SCAN-D4": 33.3, "LC-ωPBE-D3(BJ)": 35.7, "CCSD(T)": 34.9, "ωB97M-V in C-PCM": 31.8}, "range_over_the_methods_kJ_per_mol": 5.0, "that_range_as_percent_of_ωB97M-V's_barrier": 15, "by_ωB97M-V_it_runs": "from intermediate 1 to saddle 2", "its_parts_by_ωB97M-V_kJ_per_mol": {"energy_in_a_vacuum": 18.0, "the_continuum": 31.2, "zero_point_energy": -11.8, "thermal_enthalpy": 2.0, "minus_T_times_entropy": -5.9}, "the_same_rise_by_the_structures'_B3LYP-D4_kJ_per_mol": 30.6}, "rates": [{"celsius": 25, "barrier_by_ωB97M-V_kJ_per_mol": 33.5, "log10_of_the_rate_per_second_with_1_mol_per_L_of_etchant": {"ωB97M-V": 6.9, "PBE0-D3(BJ)": 7.4, "r²SCAN-D4": 7.0, "LC-ωPBE-D3(BJ)": 6.5, "CCSD(T)": 6.7, "ωB97M-V in C-PCM": 7.2}}, {"celsius": 80, "barrier_by_ωB97M-V_kJ_per_mol": 35.3, "log10_of_the_rate_per_second_with_1_mol_per_L_of_etchant": {"ωB97M-V": 7.6, "PBE0-D3(BJ)": 8.0, "r²SCAN-D4": 8.1, "LC-ωPBE-D3(BJ)": 7.3, "CCSD(T)": 7.0, "ωB97M-V in C-PCM": 8.3}}], "net_reaction": {"about": "That bond's reaction with the neutral reagent, between separate molecules in the continuum with no explicit water, each at 1 mol/L but for water, which is pure. The form of [NH2][Al]([OH])([OH])<-[OH2] that is used has NH₃(Al) and OH(Al) in place of the named form's NH₂(Al) and OH₂(Al), since none was found that is clearly lower by ωB97M-V. Against eight measured equilibria, ωB97M-V's net reactions are 28 kJ/mol (109%) too favourable for the four in which HF replaces a borate's OH, and 6 (47%) off on average for the rest. Against the NBS tables (Wagman et al., J. Phys. Chem. Ref. Data 11, Suppl. 2, 1982), ωB97M-V in SMD hydrates a lone HF 14 kJ/mol (43%) too weakly, and a water 4 kJ/mol (16%) too strongly, which by itself makes the side with HF too high.", "smiles": "F + [NH2][Al]([OH])([OH])<-[OH2] >> N + [OH][Al]([OH])(<-[OH2])[F]", "free_energy_at_25_C_kJ_per_mol": {"ωB97M-V": -31.3, "PBE0-D3(BJ)": -26.3, "r²SCAN-D4": -31.8, "LC-ωPBE-D3(BJ)": -26.1, "CCSD(T)": -31.8, "ωB97M-V in C-PCM": -29.3}, "energy_without_thermal_terms_by_ωB97M-V_kJ_per_mol": -27.0}, "starts_in_the_search": 10153, "series": ["Al(OH)₂(H₂O) bound to an element of group V, in which what changes is the group that leaves", "M(OH)₂(H₂O)–NH₂, in which what changes is the element M", "Al(OH)₂(H₂O)–NH₂ with each etchant"], "structures_ang": {"the separate cluster": ["N 0.044 1.332 0.649", "Al 0.070 -0.486 -0.088", "O 0.920 -0.395 -1.613", "O 0.984 -1.314 1.146", "O -1.597 -1.011 -0.168", "H -0.471 1.987 0.052", "H -0.399 1.371 1.574", "H 0.423 -0.130 -2.399", "H 1.140 -2.263 1.052", "H 0.987 1.721 0.762", "H -2.101 -0.812 -0.968"], "the reactants' complex": ["O -0.678 -0.738 -1.342", "Al -0.042 -1.098 0.289", "O 0.369 -2.737 0.801", "O 0.151 0.296 1.461", "N -1.941 -1.313 0.966", "F -1.264 2.170 1.339", "O 1.931 1.713 -1.316", "O -0.794 2.010 -1.371", "O 1.855 -0.714 -0.275", "H -0.032 -0.797 -2.059", "H 1.286 -3.021 0.693", "H 1.052 0.628 1.590", "H -0.600 1.284 1.421", "H -1.985 -1.500 1.972", "H -2.420 -2.092 0.505", "H -2.518 -0.483 0.800", "H 2.338 2.359 -0.719", "H 0.964 1.940 -1.332", "H -0.863 1.021 -1.406", "H -1.037 2.219 -0.444", "H 1.962 0.199 -0.688", "H 2.266 -1.347 -0.885"], "saddle 1": ["O -1.078 -0.415 -1.172", "Al -1.106 -0.528 0.588", "O -1.493 -2.048 1.365", "O 0.004 0.632 1.315", "N -2.853 0.333 0.989", "F 1.045 -1.854 0.277", "O 2.539 1.402 0.951", "O 0.918 0.366 -2.752", "O 2.640 -0.534 -0.904", "H -1.604 -1.065 -1.658", "H -0.797 -2.718 1.342", "H -0.374 1.238 1.967", "H -2.918 1.288 0.621", "H -3.634 -0.189 0.578", "H -3.046 0.395 1.995", "H 1.766 -1.294 -0.254", "H 2.524 2.305 0.600", "H 1.582 1.160 1.100", "H 0.891 1.332 -2.831", "H 0.135 0.124 -2.179", "H 2.105 -0.161 -1.660", "H 2.752 0.233 -0.279"], "intermediate 1": ["O -0.644 0.050 -1.586", "Al 0.124 -1.204 -0.571", "O 0.479 -0.903 1.152", "O 1.925 -0.474 -1.045", "N -1.651 -2.040 -0.005", "F 0.586 -2.685 -1.344", "O -0.429 2.389 -0.208", "O -0.999 1.087 2.208", "O 2.251 2.028 -0.274", "H -1.588 -0.048 -1.764", "H 1.376 -0.613 1.365", "H -2.246 -1.394 0.523", "H 2.105 0.476 -0.761", "H -1.501 -2.852 0.601", "H -2.212 -2.372 -0.796", "H 2.173 -0.534 -1.981", "H -0.698 2.068 0.684", "H -0.549 1.582 -0.776", "H -1.916 0.785 2.279", "H -0.493 0.303 1.854", "H 1.287 2.265 -0.179", "H 2.621 2.088 0.620"], "saddle 2": ["O -1.074 -0.162 -1.217", "Al 0.187 -1.117 -0.463", "O 0.428 -0.959 1.262", "O 1.755 -0.363 -1.080", "N -2.585 -2.082 0.455", "F 0.291 -2.717 -1.038", "O -0.673 2.496 -1.067", "O 1.649 1.272 2.184", "O 1.938 2.049 -0.414", "H -1.922 -0.497 -0.872", "H -0.312 -1.181 1.843", "H -3.378 -2.363 -0.127", "H 1.896 0.658 -0.860", "H -2.982 -1.639 1.287", "H -2.147 -2.950 0.773", "H 2.032 -0.525 -1.996", "H -0.888 1.526 -1.155", "H -0.829 2.874 -1.945", "H 1.218 0.422 1.897", "H 2.471 1.007 2.623", "H 1.022 2.346 -0.658", "H 1.903 1.906 0.567"], "the products' complex": ["O -1.266 0.879 1.650", "Al -0.151 2.004 0.880", "O -0.641 2.205 -0.804", "O 1.480 1.330 0.928", "N 1.658 -0.941 -0.644", "F -0.171 3.522 1.683", "O 0.254 -2.972 0.821", "O -1.812 -1.324 0.151", "O -0.639 -0.124 -2.125", "H -1.118 0.659 2.580", "H -1.449 2.708 -0.978", "H 2.216 1.934 0.760", "H 1.319 -1.753 -0.086", "H 0.967 -0.753 -1.396", "H 1.693 -0.086 -0.028", "H 2.579 -1.139 -1.042", "H -0.557 -2.425 0.644", "H 0.381 -2.931 1.781", "H -1.515 -1.021 -0.733", "H -1.650 -0.533 0.731", "H -0.671 0.791 -1.724", "H -0.906 -0.030 -3.050"]}, "run_times": ["search by a learned potential (OrbMol-v2) plus a model of solvation, 8 runs (11 to 22 atoms): 48 to 1,442 s each on 16 vCPUs (AMD EPYC, Intel Xeon).", "convergence of saddles, with the descents to their ends, by B3LYP-D4 in C-PCM water, in PySCF, 2 runs (22 atoms): 523 to 528 s each on 8 vCPUs (AMD EPYC).", "relaxation of the lowest candidates by B3LYP-D4 in C-PCM water, in PySCF, 3 runs (22 atoms): 217 to 323 s each on 8 vCPUs (AMD EPYC, Intel Xeon).", "vibrations by B3LYP-D4 in C-PCM water, in PySCF, 5 runs (22 atoms): 422 to 571 s each on 16 vCPUs (AMD EPYC, Intel Xeon).", "def2-TZVPD single points in PySCF, in four functionals in SMD water, and in ωB97M-V also in C-PCM and a vacuum, 11 runs (2 to 22 atoms): 11 to 453 s each on 4 vCPUs (AMD EPYC, Intel Xeon).", "relaxation of the lowest candidates by B3LYP-D4 in C-PCM water, in PySCF, 9 runs (2 to 11 atoms): 12 to 121 s each on 4 vCPUs (AMD EPYC, Intel Xeon).", "vibrations by B3LYP-D4 in C-PCM water, in PySCF, 6 runs (2 to 11 atoms): 7 to 144 s each on 4 vCPUs (AMD EPYC, Intel Xeon).", "search by a learned potential (OrbMol-v2) plus a model of solvation, 3 runs (2 to 9 atoms): 11 to 191 s each on 4 vCPUs (AMD EPYC)."]}